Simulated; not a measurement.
{"formula": "Sr3Ti2O7", "space_group": "I4/mmm", "property": "point defect", "of": {"defect": "Cl on O's site", "site": ["O", "4e", 0, 0, 0.3064]}, "method": {"name": "r²SCAN supercell at one k-point, searched from several starting structures in PBEsol, relaxed in VASP, given its energies by single points in our DFT code, corrected for its size, and set against HSE06's band edges, with VASP's changes of energy in a larger supercell of 240 atoms", "program": "VASP 6.6.1 for the supercells' structures, with our DFT code for their energies, our DFT code for the band edges and the permittivity, and pydefect 0.10.1 for the correction", "known_error": "Twenty donors' levels were 0.15 eV from measured ones on average, but the seven deeper than 0.1 eV were 0.4 off and the worst 1.4; formation energies were 0.5 eV off for Schottky and Frenkel pairs, nearly all in halides, and a like calculation of neutral oxygen vacancies was 0.8 eV off; those tests had no larger supercell. All those tests but the oxygen vacancies' had VASP's energies for the supercells, and not our DFT code's. The cells weren't relaxed again in our DFT code, which would usually change the energies only slightly."}, "notes": ["Only the nearest neighbours are listed, so longer bonds may be left out. An element's sites are numbered in the order in which the structure lists them. In such a compound of Ti, HSE06's gap may be too wide as well as too narrow, and the levels' depths err with it. The edges' error also passes into the formation energies of charged states, and of those with a shallow or localised carrier.", "The remaining notes are on the crystal's structure and ground state.", "The gap in r²SCAN is typically 20 to 30% too narrow, by our tests."], "caution": "Some of these results are doubtful; see the notes after them.", "values": {"host_band_gap_eV": 3.44, "stable_charges": [1, 0], "further_charges_may_be_stable": true, "transition_levels": [{"charges": "+1/0", "above_valence_band_eV": 3.44, "below_conduction_band_eV": 0.0, "kind": "shallow donor"}], "formation_energy_with_fermi_level_at_valence_band_top_eV": {"+1": -2.52, "0": 0.92}, "formation_energy_with_fermi_level_in_mid_gap_eV": -0.8, "growth_for_these_energies": {"favours_the_defect": "most", "chemical_potentials_from_elements_at_0_K_eV": {"Cl": -3.97, "O": -5.43}, "in_equilibrium_with": ["solid Ti₂O from the Materials Project", "solid Sr₄OCl₆ from the Materials Project", "solid Sr₁₆Ti₁₂O₃₉ (structure by analogy)"]}}, "structure": {"cell": {"a": 3.902, "c": 20.343}, "sites": [["Sr", "2a", 0, 0, 0], ["Sr", "4e", 0, 0, 0.1843], ["Ti", "4e", 0, 0, 0.4024], ["O", "2b", 0, 0, 0.5], ["O", "4e", 0, 0, 0.3064], ["O", "8g", 0, 0.5, 0.0961]], "relaxed_in": "r²SCAN", "starting_structure": "a measured one from the Crystallography Open Database"}, "ground_state": {"method": "r²SCAN", "program": "our DFT code", "energy_above_hull_meV_per_atom": 0, "magnetic_order": "none"}, "notes_on_the_results": {"notes": ["Charges from +1 to −1 were calculated, in a supercell of 108 atoms whose images lie 11.7 Å apart. There, at one mean-value k-point, away from Γ, VASP relaxed 24 defect structures with PBEsol, and then, with r²SCAN, the best at each charge that the defect held. A relaxation stops, often at its first step in the second functional, once it is predicted to gain under 4 meV more in the first or 8 meV in the second, and that gain is counted. One that runs out of steps may have up to 50 meV left. The size correction (after Kumagai and Oba) uses a static permittivity of 28 to 183 by axis. Each of three sites of O had its own search through the charges. The numbers here are for the site O2, on which the defect costs least in r²SCAN, to within 0.05 eV, at a charge of +1.", "Aligned by the mean electrostatic potential, HSE06's valence-band top lies 0.71 eV below r²SCAN's, and its conduction-band bottom 0.41 eV above r²SCAN's, whose gap is 2.33 eV with the supercell's settings. Unless it is said below, a deep level stays put while those edges move, so its depth changes by that edge's shift.", "The formation energies and levels are from single points in our DFT code with r²SCAN, at the same k-point, on the structures that VASP relaxed: the perfect cell's and the defect's at a charge of +1. The elements' energies are our DFT code's too, as the chemical potentials are. The structures, the spins, the orbitals that decide which states count, the band masses and the changes in the larger supercell are VASP's. So are r²SCAN's own gap and band edges above. Any other structure's energy is VASP's, plus the two codes' difference at the nearest of those charges.", "With r²SCAN, VASP also relaxed the states that are stable or nearly so in a larger supercell, of 240 atoms whose images lie 15.3 Å apart, and corrected them likewise. That changed their energies by −0.03 eV at +1. The results include those changes, while the structures and any other state's energy are the first cell's. Counting from the valence-band top, the first cell alone gave (+1/0) shallow, under 0.01 eV from the conduction-band bottom by a hydrogen-like model.", "The level (+1/0) is shallow: no deeper state of its electron was found by a search that began in PBEsol, and a hydrogen-like model with a calculated band mass of 0.66 free-electron masses binds it by under 0.01 eV.", "At a charge of +1, it has 1 Ti at 2.49 Å, 5 Sr at 2.60 to 2.92 Å and 4 O at 2.95 Å, where O had 1 Ti at 1.95 Å, 5 Sr at 2.48 to 2.77 Å and 4 O at 2.78 Å, and lies 0.3 Å off the site.", "At a charge of −1 the extra electrons spread widely from each of the search's usual starting structures that settled in PBEsol, whose conduction band lies too low. So two distorted starting structures were relaxed again at a k-point where that band lies 0.58 eV higher. None gave a settled structure with those electrons localised in the gap. A DX centre isn't ruled out.", "The levels on the other sites are only for information, and are from r²SCAN's energies in the first supercell, counted from HSE06's valence-band top. On O1 it costs 0.96 eV more in mid-gap, and has (+1/0) shallow, under 0.01 eV from the conduction-band bottom by a hydrogen-like model. On O3 it costs 2.33 eV more in mid-gap, and has (+1/0) shallow, under 0.01 eV from the conduction-band bottom by a hydrogen-like model.", "Cl₂ and O₂ are taken as no richer than at 1000 K and 1 bar, and all else is at 0 K. With the Fermi level less than 2.52 eV above the valence-band top its energy is below zero, so it would form until it had pushed the Fermi level back. The supercell's shape and volume were held, and the strain around this Cl reaches its images, so the formation energies may be too high or too low."]}, "run_times": {"this_property": ["Our DFT code, r²SCAN single point, 3 runs: from 7 s (12 atoms, 64 k-points) to 83 s (108 atoms, 1 k-point) on 4 vCPUs, summing to 2.4 min.", "Our DFT code, HSE06 single point with band energies (12 atoms, 64 k-points, bands at 4 k-points): 12 min on 16 vCPUs (AMD EPYC).", "Our DFT code, r²SCAN single point with band energies (12 atoms, 144 k-points, bands at 4 k-points): 9 s on 4 vCPUs (AMD EPYC).", "Our DFT code, r²SCAN DFPT Γ-point phonons, permittivity and Born charges with their ground state (12 atoms, 100 k-points, further k-points of its own for the field's response): 16 s on 16 vCPUs (AMD EPYC).", "pydefect, finite-size charge corrections, 25 runs: 2 to 4 s each on 4 vCPUs, summing to 65 s.", "Its runs, timed or not, include those on the perfect crystal, and any on an element, but not those behind its hull of competing phases."]}}